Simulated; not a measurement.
{"formula": "ScTiN2", "space_group": "P4/mmm", "property": "surface energy and work function", "of": {"face": "(0 0 1)", "terminations": ["ScN, with TiN at 2.17 Å beneath it as cut", "TiN, with ScN at 2.17 Å beneath it as cut"]}, "method": {"name": "r²SCAN on a slab", "program": "dft", "known_error": "In our r²SCAN tests, work functions were 0.2 eV too low on average and up to 0.7 (37 faces of 16 crystals), and five elements' mean surface energies within 21% of measurement; compounds' are untested."}, "notes": ["The surface stress is rough: in our test on one face of a metal, it went from 0.8 to 1.9 N/m with the mesh and the thickness.", "The cut breaks 42.1 Sc–Ti (3.08 Å), 10.5 Sc–N (2.17 Å) and 10.5 Ti–N (2.17 Å) bonds per nm², for the two new faces together.", "The slab's two sides differ, so its energy and stress are their means, and any pair of numbers is in the order of the terminations.", "The slab is bare and stoichiometric. A learned potential (PET-OMat) chose its cut and starting positions, from which r²SCAN relaxed it, with its middle held. A reconstruction may have been missed, and no other thickness was tried."], "values": {"mean_surface_energy_J_per_m2": 1.47, "work_function_eV": [1.97, 2.91], "mean_tensile_surface_stress_averaged_over_directions_N_per_m": 3.1, "outer_atoms_move_out_from_slab_middle_A": [{"Sc": -0.05, "N": -0.06}, {"Ti": -0.14, "N": 0.03}]}, "structure": {"cell": {"a": 3.084, "c": 4.347}, "sites": [["Sc", "1a", 0, 0, 0], ["Ti", "1d", 0.5, 0.5, 0.5], ["N", "1b", 0, 0, 0.5], ["N", "1c", 0.5, 0.5, 0]], "relaxed_in": "r²SCAN", "starting_structure": "a calculated one from the Open Quantum Materials Database", "slab": {"atoms": 16, "thickness_A": 17.4, "surface_cell": {"a": 3.08, "b": 3.08, "gamma": 90.0}}}, "ground_state": {"method": "r²SCAN", "program": "dft", "energy_above_hull_meV_per_atom": 37, "magnetic_order": "none"}, "notes_on_the_results": {"notes": ["The remaining notes are on the crystal's structure and ground state.", "The crystal lies 37 meV per atom above another structure of this formula, one from Alexandria in space group R-3m."]}, "run_times": {"this_property": ["The learned potential PET-OMat, first guess at the structure, which DFT may not use (4 atoms): 10 s on 4 vCPUs (AMD EPYC).", "The learned potential PET-OMat, screening and relaxations of candidate slabs, 3 runs (at most 112 atoms): from 34 s (1 face) to 74 s (12 faces) on 16 vCPUs (AMD EPYC), summing to 2.4 min.", "r²SCAN relaxation in a fixed cell, 3 runs (cell with vacuum, 5 steps): from 19 s (28 atoms, 81 k-points) to 28 s (16 atoms, 144 k-points) on 16 vCPUs (Intel Xeon), summing to 72 s.", "r²SCAN single point, 3 runs: from 13 s (8 atoms, 2,574 k-points) to 31 s (28 atoms, 169 k-points, cell with vacuum) on 16 vCPUs, summing to 73 s.", "r²SCAN single point, 3 runs: from 11 s (4 atoms, 4,860 k-points) to 45 s (16 atoms, 324 k-points, cell with vacuum) on 4 vCPUs (Intel Xeon), summing to 84 s.", "Together these used 84 vCPU-minutes.", "These runs were for 3 cuts of its faces together."]}}